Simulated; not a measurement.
{"formula": "NiPtF6", "space_group": "R-3", "property": "relaxed structure and formation energy", "method": {"name": "r²SCAN+U (U = 2.4 eV on Ni)", "program": "our DFT code", "known_error": "On oxides and halides with a U in our tests, it missed measured formation enthalpies by 0.03 eV per atom and volumes by 1% on average. Its competing phases and elements may have used one too. Put on one zero, their energies agreed within 0.13 meV per atom in nine of ten, but about one magnetic run in fifty ended in another state."}, "notes": ["A learned potential took the relaxation's first steps, and DFT finished it. No distortion of lower symmetry was looked for, except any that an order of spins or orbitals brings, so the crystal may be unstable against one.", "The values with spin–orbit coupling rest on a further run, with no atom moved and the spins started along c. All the others leave it out. In our tests on six compounds, our DFT code and VASP differed by 0.01 eV per atom on average in the coupling's effect on the formation energy.", "The hull is built from a list of measured and predicted phases of these elements, in the same method. Most of those were relaxed by a learned potential and then loosely by DFT, which in a few left the potential's cell as it was.", "The energies of the metals with a U, and of O₂, F₂ and Cl₂, each have a shift that is fitted to measured formation enthalpies.", "In our tests on fluorides of Cr and Co, the method favoured the metal's higher valence by about 0.2 eV per metal atom, which bears on the energy above the hull.", "The formation energy is relative to Ni's fitted energy, fcc Pt and F₂'s fitted energy.", "Our list of phases has no other structure of this formula, so none was compared.", "In our tests on five chlorides and bromides, the gap in r²SCAN with a U was up to 1.5 eV too narrow. We have tested no fluoride, whose gap may be several eV too narrow.", "With spin–orbit coupling a gap in r²SCAN+U is usually too narrow, so it needn't be nearer the real one than the gap without.", "r²SCAN+U can choose the wrong magnetic order, or give one to a crystal that really has none."], "values": {"formation_energy_eV_per_atom": -1.856, "energy_above_hull_meV_per_atom": 0, "band_gap_eV": 2.78, "gap_is_direct": true, "least_direct_gap_eV": 2.78, "density_g_per_cm3": 6.38, "volume_Å3_per_atom": 11.96, "magnetic_order": "ferromagnetic", "kind_of_order_is_decided_in_this_method": true, "net_moment_μB_per_formula_unit": 2.0, "formation_energy_with_spin_orbit_eV_per_atom": -1.875, "band_gap_with_spin_orbit_eV": 2.59, "dimensions_of_bonding": 3, "is_polar": false, "nearest_neighbours_Å": {"Pt–F": 1.95, "Ni–F": 2.0}, "neighbours": {"Ni": "6 F at 2.00 Å [NiF₆ octahedron]", "Pt": "6 F at 1.95 Å [PtF₆ octahedron]", "F": "1 Pt at 1.95 Å and 1 Ni at 2.00 Å (Pt–F–Ni 135°)"}, "shortest_distances_of_other_pairs_Å": {"Ni–Pt": 3.64}, "lowest_mixture_of_other_formulas": [{"formula": "PtF4", "space_group": "Fdd2", "share_of_atoms": 0.625, "formation_energy_eV_per_atom": -1.457, "structure_is_from": "the Materials Project"}, {"formula": "NiF2", "space_group": "P4_2/mnm", "share_of_atoms": 0.375, "formation_energy_eV_per_atom": -2.309, "structure_is_from": "the Materials Project"}], "energy_above_that_mixture_meV_per_atom": -80}, "measured": ["Measured at an unlisted temperature: a = 4.930 Å and c = 13.680 Å (Wilhelm and Hoppe, Zeitschrift für anorganische und allgemeine Chemie 414, 130, 1975; COD 1536617). The relaxed volume is 0.3% smaller. In the measured cell, the relaxed fractional coordinates put every atom within 0.13 Å of its measured place.", "Measured: density 6.35 g/cm³ (LiSbF6 type, powder).", "Measured: saturation moment per atom 0.136 μB (LiSbF6 type, 4.2 K, magnetization vs 1/H).", "Measured: volume 12.00 Å³/atom (diffraction)."], "structure": {"cell": {"a": 4.925, "c": 13.67}, "sites": [["Ni", "3a", 0, 0, 0], ["Pt", "3b", 0, 0, 0.5], ["F", "18f", 0.0061, 0.35, 0.2492]], "relaxed_in": "r²SCAN+U (U = 2.4 eV on Ni)", "before_relaxation": {"source": "a measured one from the Crystallography Open Database", "space_group": "R-3", "cell": {"a": 4.93, "c": 13.68}, "sites": [["Ni", "3a", 0, 0, 0], ["Pt", "3b", 0, 0, 0.5], ["F", "18f", 0.0083, 0.3767, 0.2497]]}}, "notes_on_the_results": {"notes": ["Through its 6 F, Ni shares corners with 6 Pt. Through its 6 F, Pt shares corners with 6 Ni.", "The relaxed crystal is itself among the listed phases, one from the Materials Project, and the Materials Project or the COD lists a sample in its space group.", "Occupations of the d shells' natural orbitals, out of 1 for each spin, with U = 2.4 eV on Ni: Ni, majority 1.00 × 3, 0.99 × 2 and minority 1.00, 0.99 × 2, 0.10 × 2.", "The band gap is direct, at the zone-boundary point k = (0, 0.5, 1). Both edges of the gap belong to the majority spin. Here k is in the reciprocal axes of the conventional cell."]}, "run_times": {"relaxation_and_ground_state": ["Our DFT code, r²SCAN+U single point, 8 runs: from 6 s (8 atoms, 100 k-points, light settings) to 16 s (8 atoms, 8×8×8 k-mesh, spin-polarised) on 4 vCPUs (AMD EPYC), summing to 82 s.", "Our DFT code, r²SCAN+U single point, 5 runs (spin-polarised): from 8 s (16 atoms, 64 k-points, light settings) to 58 s (32 atoms, 128 k-points) on 16 vCPUs (AMD EPYC), summing to 2.1 min.", "Our DFT code, r²SCAN+U relaxation (8 atoms, 98 k-points, spin-polarised, 7 steps): 18 s on 4 vCPUs (AMD EPYC).", "Our DFT code, r²SCAN+U single point with band energies, 3 runs (8 atoms, 8×8×8 k-mesh, spin-polarised): from 9 s (bands at 38 k-points) to 11 s (bands at 138 k-points) on 16 vCPUs (AMD EPYC), summing to 30 s.", "Our DFT code, r²SCAN+U single point with band energies (8 atoms, 4×4×4 k-mesh, bands at 8 k-points, spin-polarised): 7 s on 4 vCPUs (AMD EPYC).", "Our DFT code, r²SCAN+U+SOC single point with band energies (8 atoms, 4×4×4 k-mesh, bands at 8 k-points): 27 s on 4 vCPUs (AMD EPYC).", "Our DFT code, r²SCAN+U+SOC single point with band energies (8 atoms, 4×4×4 k-mesh, with a search for the band edges over many further k-points): 34 s on 16 vCPUs (AMD EPYC).", "Together these used 60 vCPU-minutes."]}}